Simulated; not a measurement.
{"formula": "Bi4GeTe7", "space_group": "P-3m1", "property": "Seebeck coefficient against doping and temperature", "of": {"carriers": "electrons"}, "method": {"name": "Boltzmann equation at a constant relaxation time, on HSE06's bands with spin–orbit coupling, as our own script fitted them to its levels and r²SCAN's", "program": "The DFT code and BoltzTraP2 26.3.1", "known_error": "In our tests on five undoped semimetals at 300 K, it had the wrong sign in two, and missed the measured coefficients by 8 to 79 μV/K, while it gave another, Fe₂VAl, a false gap of about 1 eV. In later tests with the DFT code on ScAs and WSi₂, whose bands overlap by over 1 eV, it had the right signs, and missed their small coefficients by up to 7 μV/K. In our tests on 16 doped crystals with gaps under 1 eV in r²SCAN, it missed 66 measured coefficients by 20 μV/K in the median, and nine in ten by under 70. Our checks add no k-points between the lines that a note describes, so a value can occasionally be off by several times what they show, above all where many bands cross near an edge, as in a supercell."}, "notes": ["Each mass is that of one parabolic band with as many electrons and the same conductivity or Seebeck coefficient. Those are of the electrons alone, and count the undoped crystal's own among them.", "While one sign of carrier conducts, the coefficient depends on how the relaxation time changes with energy, and not on its length. The second set of values has scattering in proportion to the density of states, which in doped crystals missed measurements by more, nearly always falling short, and sometimes had the wrong sign.", "Doping only moves the Fermi level in the static crystal's bands, which is crude at 10²¹ per cm³. Phonon drag and polarons are left out, and whether the crystal can be so doped or so heated isn't calculated.", "The remaining notes are on the crystal's structure and ground state.", "Without spin–orbit coupling, the gap in r²SCAN+rVV10 of a compound of Pb, Bi or Po can be far wider than the real one, as it is in PbTe and Bi₂Te₃.", "With spin–orbit coupling a gap in r²SCAN+rVV10 is usually too narrow, so it needn't be nearer the real one than the gap without."], "caution": "Some of these results are doubtful; see the notes after them.", "structure": {"cell": {"a": 4.359, "c": 24.436}, "sites": [["Bi", "2d", "1/3", "2/3", 0.1523], ["Bi", "2d", "1/3", "2/3", 0.4159], ["Ge", "1a", 0, 0, 0], ["Te", "1b", 0, 0, 0.5], ["Te", "2c", 0, 0, 0.2231], ["Te", "2d", "1/3", "2/3", 0.6549], ["Te", "2d", "1/3", "2/3", 0.9329]], "relaxed_in": "r²SCAN+rVV10", "starting_structure": "a calculated one from the Materials Project"}, "values": {"net_doping_per_cm3": [1e+18, 1e+19, 1e+20, 1e+21], "seebeck_coefficient_microvolt_per_K": {"300 K": [-72, -103, -56, null], "600 K": [6, -73, -96, null], "900 K": [7, -22, -115, null]}, "seebeck_coefficient_with_scattering_by_density_of_states_microvolt_per_K": {"300 K": [null, -28, -27, null], "600 K": [-40, -39, -33, null], "900 K": [-41, -41, -38, null]}, "seebeck_coefficient_by_axis_microvolt_per_K": {"a": {"300 K": [-74, -102, -56, null], "600 K": [-10, -83, -96, null], "900 K": [-13, -40, -116, null]}, "c": {"300 K": [52, -129, -36, null], "600 K": [291, 180, -104, null], "900 K": [258, 234, -102, null]}}, "conductivity_over_relaxation_time_1e18_per_ohm_m_s": {"300 K": [0.58, 1.7, 8.1, null], "600 K": [1.9, 2.1, 7.9, null], "900 K": [4.0, 4.1, 7.8, null]}, "conductivity_over_relaxation_time_by_axis_1e18_per_ohm_m_s": {"a": {"300 K": [0.85, 2.5, 12, null], "600 K": [2.6, 3.1, 12, null], "900 K": [5.6, 5.7, 11, null]}, "c": {"300 K": [0.032, 0.088, 0.57, null], "600 K": [0.3, 0.23, 0.55, null], "900 K": [0.9, 0.8, 0.74, null]}}, "undoped_seebeck_coefficient_microvolt_per_K": {"300 K": -22, "600 K": 17, "900 K": 10}, "undoped_seebeck_coefficient_with_scattering_by_density_of_states_microvolt_per_K": {"300 K": -30, "600 K": -39, "900 K": -40}, "undoped_seebeck_coefficient_by_axis_microvolt_per_K": {"a": {"300 K": -26, "600 K": 0, "900 K": -10}, "c": {"300 K": 146, "600 K": 299, "900 K": 260}}, "undoped_conductivity_over_relaxation_time_1e18_per_ohm_m_s": {"300 K": 0.53, "600 K": 1.8, "900 K": 4.0}, "undoped_conductivity_over_relaxation_time_by_axis_1e18_per_ohm_m_s": {"a": {"300 K": 0.78, "600 K": 2.6, "900 K": 5.5}, "c": {"300 K": 0.033, "600 K": 0.31, "900 K": 0.91}}, "undoped_carriers_of_each_sign_per_cm3": {"300 K": 1.4e+18, "600 K": 8.4e+18, "900 K": 2.6e+19}, "fermi_level_above_the_conduction_band_bottom_eV": {"300 K": [0.01, 0.07, 0.23, null], "600 K": [0.02, 0.05, 0.21, null], "900 K": [0.04, 0.06, 0.19, null]}, "conductivity_mass_in_electron_masses": {"300 K": [0.13, 0.17, 0.35, null], "600 K": [0.23, 0.24, 0.36, null], "900 K": [0.31, 0.32, 0.39, null]}, "seebeck_mass_in_electron_masses": {"300 K": [0.17, 0.18, 0.4, null], "600 K": [0.25, 0.26, 0.38, null], "900 K": [0.33, 0.33, 0.39, null]}, "highest_power_factor_over_relaxation_time_1e10_W_per_m_K2_s": {"300 K": 2.5, "600 K": 7.3, "900 K": 16}, "doping_at_that_power_factor_per_cm3": {"300 K": 8e+19, "600 K": 1e+20, "900 K": 6e+20}, "seebeck_coefficient_at_that_power_factor_microvolt_per_K": {"300 K": -62, "600 K": -96, "900 K": -76}, "with_a_coefficient_of_at_least_100_microvolt_per_K": {"highest_power_factor_over_relaxation_time_1e10_W_per_m_K2_s": {"300 K": 1.8, "600 K": 7.3, "900 K": 13}, "doping_at_that_power_factor_per_cm3": {"300 K": 1e+19, "600 K": 9e+19, "900 K": 2e+20}, "seebeck_coefficient_at_that_power_factor_microvolt_per_K": {"300 K": -100, "600 K": -101, "900 K": -101}}, "gap_of_these_bands_eV": 0.01}, "ground_state": {"method": "r²SCAN+rVV10", "program": "dft", "energy_above_hull_meV_per_atom": 11, "magnetic_order": "none"}, "notes_on_the_results": {"notes": ["The bands are r²SCAN's, corrected by a fit to HSE06's own levels at 34 k-points. Near the edges the fit misses a point that is left out of it by about 6 meV, on average.", "The bands have next to no gap or overlap, against next to no gap or overlap in r²SCAN with spin–orbit coupling. A narrow gap or an overlap can change much with the method, and these results with it. HSE06 was made self-consistent on a thin k-mesh, which can widen a narrow gap by about 0.05 eV.", "The sums count the calculated bands' states within 1.2 eV of the band edges, with BoltzTraP2's limit on the Fermi function's argument (fd._FD_XMAX) set to 60. For the second set, our script finds the mean squared velocity at each energy in bins of 0.005 meV, on up to eight randomly shifted k-meshes.", "BoltzTraP2 interpolated the bands from 729 k-points that symmetry leaves distinct, and misses further points near the edges by about 3 meV. The crystal's lattice planes lie up to 24.4 Å apart, so each k-point near a band edge was put on a line of 16 across the zone, at right angles to those planes. As a check, the sums were repeated with lines of half as many, and with a Fourier series that is smoother from one line to the next, and on a coarser mesh of the interpolated bands, each time with other random shifts. That changes the given tables of Seebeck coefficients and conductivities by 5% or less, with a coefficient's size taken as at least 86 μV/K and at most 500. Any that it changes by over 5%, or doesn't give, is null, as is an axis's coefficient wherever its conductivity is. So is any mass or power factor that rests on one, or itself changes by over 10%, or whose best doping isn't settled.", "The undoped crystal's own electrons and holes change the coefficient by 10 μV/K or more up to 10¹⁸ per cm³ at 300 K, up to 10¹⁹ at 600 K and up to 10²⁰ at 900 K, and the second set's often at heavier doping and lower temperature too. Those values, of which some even have their sign reversed, hang on the gap, and on giving electrons and holes the same relaxation time.", "The undoped values hang on the gap, and the coefficient above all on the assumption that electrons and holes have the same relaxation time. At 600 and 900 K the two sets disagree even in its sign, so the bands alone don't settle it.", "A Seebeck coefficient is also null where the Fermi level would lie over 0.5 eV beyond the gap, which wasn't calculated.", "The values without an axis are for grains of all orientations side by side. It can conduct under 5% as well along c as it does at best, so the coefficient there is of little use, and a few carriers of the other sign can set it.", "The highest power factor is sought among the dopings of 10¹⁷ to 10²¹ per cm³ that give the coefficient the carriers' own sign, and leave the Fermi level within 0.5 eV of the gap. At 900 K it is still rising at one of those limits. At 300, 600 and 900 K its coefficient is under 100 μV/K in size, so the carriers' own conduction of heat would leave a poor thermoelectric."]}, "run_times": {"this_property": ["r²SCAN single point, 2 runs (12 atoms): 7 s (27 k-points) and 13 s (144 k-points) on 4 vCPUs (AMD EPYC).", "r²SCAN single point with band energies (12 atoms, 98 k-points, bands at 39 k-points): 8 s on 16 vCPUs (AMD EPYC).", "r²SCAN single point with band energies (12 atoms, 98 k-points, bands at 3 k-points): 11 s on 4 vCPUs (AMD EPYC).", "r²SCAN+SOC single point with band energies, 14 runs (12 atoms, 98 k-points): from 17 s (bands at 4 k-points) to 2.3 min (bands at 78 k-points) on 16 vCPUs, summing to 14 min.", "Gaussian-process model of a hybrid's correction to the bands, 3 runs: 1 to 2 s each on 4 vCPUs (AMD EPYC), summing to 4 s.", "HSE06+SOC single point with band energies, 5 runs (12 atoms, 16 k-points, bands at 6 k-points, light settings): 3.6 to 4.3 min each on 32 vCPUs (AMD EPYC), summing to 20 min.", "BoltzTraP2, band interpolation and Boltzmann transport, 4 runs (12 atoms, 12 bands): from 37 s (369 irreducible k-points) to 80 s (729 irreducible k-points) on 4 vCPUs (AMD EPYC), summing to 4.1 min.", "Together these used 15 vCPU-hours."]}}